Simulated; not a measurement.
{"formula": "Na2Ga2GeS6", "space_group": "Fdd2", "property": "band gap", "method": {"name": "HSE06, without phonons or spin–orbit coupling, but for the values that name the coupling", "program": "dft", "known_error": "In our tests on 150 semiconductors to which it gave 1 to 4 eV, HSE06 missed the measured gap by 0.3 eV on average, and was up to about 1 eV too narrow in ionic ones."}, "structure": {"cell": {"a": 12.588, "b": 22.667, "c": 7.322}, "sites": [["Na", "16b", 0.0834, 0.2049, 0], ["Ga", "16b", 0.1092, 0.1171, 0.538], ["Ge", "8a", 0, 0, 0.2536], ["S", "16b", 0.0502, 0.4251, 0.5806], ["S", "16b", 0.0643, 0.3612, 0.0689], ["S", "16b", 0.1109, 0.2735, 0.6763]], "relaxed_in": "r²SCAN", "starting_structure": "a measured one from the Crystallography Open Database"}, "values": {"band_gap_eV": 3.86, "gap_type": "direct", "valence_top_at": "Γ", "conduction_bottom_at": "Γ", "least_direct_gap_eV": 3.86, "band_gap_with_spin_orbit_eV": 3.86}, "measured": ["Measured: band gap 3.29 eV (orthorhombic).", "Measured: band gap 3.1 eV (orthorhombic).", "Measured: band gap 3.1 eV."], "ground_state": {"method": "r²SCAN", "program": "dft", "energy_above_hull_meV_per_atom": 0, "band_gap_eV": 3.25, "magnetic_order": "none"}, "notes_on_the_results": {"notes": ["Spin–orbit coupling doesn't change the gap in r²SCAN on this structure, and so is taken not to change HSE06's."]}, "run_times": {"this_property": ["HSE06 single point with band energies (22 atoms, 15 k-points, bands at 5 k-points): 40 s on 16 vCPUs (AMD EPYC).", "r²SCAN+SOC single point with band energies (22 atoms, 21 k-points, with a search for the band edges over many further k-points): 5.0 min on 16 vCPUs (Intel Xeon).", "Together these used 90 vCPU-minutes.", "Of these, the runs added for a study of the band edges with spin–orbit coupling (methods run: r²SCAN+SOC) used 80 vCPU-minutes.", "A calculation may also rest on runs that weren't added for it."]}}